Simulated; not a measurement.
{"formula": "MgCr2O2(PO4)2", "space_group": "P1", "property": "band gap", "method": {"name": "HSE06, without phonons or spin–orbit coupling", "program": "dft", "known_error": "In our tests on 44 magnetic insulators of 3d metals, HSE06 missed the measured gap, mostly an edge of absorption, by 0.7 eV on average, and was usually too wide."}, "notes": ["The least direct gap is taken within one spin.", "HSE06 can hold up moments and open a false gap in a compound that is really a metal, as many with one d electron or a mixed valence are.", "Coordinates of k are in the reciprocal axes of the conventional cell.", "The remaining notes are on the crystal's structure and ground state.", "r²SCAN+U can choose the wrong magnetic order, or give one to a crystal that really has none."], "caution": "The crystal's structure or ground state is in some doubt; see the notes after the results.", "values": {"band_gap_eV": 1.36, "gap_type": "indirect, but nearly direct", "valence_top_at": "zone-boundary point k = (0.5, 0.5, −0.5)", "conduction_bottom_at": "zone-boundary point k = (0, 0, 0.5)", "least_direct_gap_eV": 1.37, "least_direct_gap_at": "zone-boundary point k = (0.5, 0.5, −0.5)", "sizes_of_the_largest_moments_within_atomic_spheres_μB": {"Cr": 1.9, "O": 0.47}}, "structure": {"cell": {"a": 5.179, "b": 5.268, "c": 6.836, "alpha": 106.98, "beta": 107.24, "gamma": 98.04}, "sites": [["Mg", "1a", 0, 0, 0], ["Cr", "1a", 0.7344, 0.3684, 0.7743], ["Cr", "1a", 0.7445, 0.3886, 0.2851], ["P", "1a", 0.0751, 0.0111, 0.5338], ["P", "1a", 0.4181, 0.7342, 0.0273], ["O", "1a", 0.0489, 0.7051, 0.4302], ["O", "1a", 0.1089, 0.6311, 0.8767], ["O", "1a", 0.3738, 0.1477, 0.6898], ["O", "1a", 0.428, 0.0412, 0.1315], ["O", "1a", 0.4813, 0.5864, 0.19], ["O", "1a", 0.6257, 0.7098, 0.9039], ["O", "1a", 0.6776, 0.412, 0.5212], ["O", "1a", 0.8348, 0.3153, 0.0406], ["O", "1a", 0.893, 0.0534, 0.6812], ["O", "1a", 0.9875, 0.1292, 0.3478]], "relaxed_in": "r²SCAN+U (U = 1 eV on Cr)", "starting_structure": "a calculated one from the Materials Project"}, "ground_state": {"method": "r²SCAN+U", "program": "dft", "energy_above_hull_meV_per_atom": 36, "band_gap_eV": 0.29, "magnetic_order": "ferromagnetic"}, "notes_on_the_results": {"notes": ["Both edges belong to the majority spin.", "The remaining notes are on the crystal's structure and ground state.", "The crystal's relaxation moved far from the starting structure.", "Learned potentials relaxed some other structures of this formula and put them higher, and DFT didn't calculate them, so one may still be lower."]}, "run_times": {"this_property": ["HSE06 single point with band energies (15 atoms, 45 k-points, bands at 15 k-points, spin-polarised): 60 s on 16 vCPUs (AMD EPYC).", "HSE06 single point with band energies (15 atoms, 45 k-points, bands at 7 k-points, spin-polarised): 65 s on 16 vCPUs (AMD EPYC).", "Together these used 33 vCPU-minutes."]}}